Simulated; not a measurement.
{"material": "amorphous SiO₂/largely crystalline HfO₂ with an oxide layer of 50% Dy and 50% La, at 3.6×10¹⁴ cations/cm²", "family": "thinner and thicker dipole layers between amorphous silica and largely crystalline hafnia", "design": {"dopant": "La", "codopant": "Dy", "share": 50, "cations": 4}, "added_cations_1e14_per_cm2": {"Dy": 1.81, "La": 1.81}, "method": "Learned potentials made this structure. NEP89 quenched the two films, and PET-MAD relaxed them, and then, with every mass set to 25 u, melted the middle of the stack at 5000 K, held it at 3200 K for 4.5 ps, cooled it to 1400 K in 9 ps and then to 100 K, and relaxed it. r²SCAN in our DFT code at 500 eV (PAW, Γ point, dipole correction) then relaxed it for up to 12 steps, towards 0.12 eV/Å. Atoms tagged 0 stayed where the potentials put them, and those tagged 2 moved as one body. The undoped stacks' and crystalline oxides' values were calculated beforehand in our DFT code, with the same PAW files. A threshold shift is the vacuum step of a blank, which is the same stack with a layer of HfO₂, less this stack's. The learned potential is poor for open 4f shells, so it melted Y in place of Dy, and only the DFT relaxation tells the two apart. There Dy is trivalent, with its 4f electrons held in the core, so their levels are left out of the gap. The blank's layer has as many cations as this one. What HSE06 adds to the blank is taken from a blank with eight. No cell was tested for whether bonds still join the silica to the hafnia.", "check_against_measurements": "At this dose the method failed its check. With La, Al and Y, mean shifts from the blank were 0.165 V off, where predicting no shift gives 0.166, though the three came out in the measured order. From the stack with no layer, which wasn't the check's zero, they were 0.05 V off. The measured values were interpolated or scaled from other doses, and the other elements and quantities are unchecked at this one. Measured with Dy alone, in other stacks: about −0.25 V from a 1 nm cap, of which an unknown share reached the interface (Van Elshocht et al., Journal of Vacuum Science and Technology B 27, 209, 2009). Measured with La alone, in other stacks: −55 mV for each 10¹⁴/cm² (Suarez-Segovia et al., IEEE Electron Device Letters), and −0.35 V from a cap of unknown dose (Sato et al., VLSI Symposium 2008).", "limits": "There is no silicon channel, gate metal or fixed charge, and the layer was put at the interface by hand. The potentials have no explicit long-range electrostatics. PET-MAD's energies favour large dipoles more than r²SCAN's do, so it probably exaggerates differences between layers. The slab's free faces can set its gap. The melt's height is fixed by an assumed volume for each oxide, which the added thickness mostly repeats.", "note": "This is one small glass. Its step scatters from glass to glass by 0.6 to 1.2 V, depending on the layer, so only the mean of many is a prediction. A state's shares are as our DFT code divides it among the atoms, and another division would give other shares.", "caution": "Some of these results are doubtful; see the notes after them.", "zero_of_the_shifts": "The blank only adds HfO₂ to HfO₂, which should shift nothing, yet its vacuum step lies 0.21 ± 0.05 V from that of the stack with no layer, for an unknown cause. So the zero of these shifts is unsure by about that much, and those from the blank were mostly more negative than the measured ones.", "threshold_shift_of_all_cells_V": {"mean": -0.312, "standard_error": 0.072, "cells": 128, "mean_from_the_stack_with_no_layer": -0.099}, "r2SCAN": {"vacuum_step_hafnia_less_silica_eV": -0.746, "slab_gap_eV": 4.229, "highest_filled_state_shares": {"Si": 0.01, "O": 0.95, "Hf": 0.01, "Dy": 0.02, "La": 0.01}, "lowest_empty_state_shares": {"Si": 0.05, "O": 0.53, "Hf": 0.25, "Dy": 0.05, "La": 0.13}, "threshold_shift_V": -0.695, "largest_force_left_eV_per_angstrom": 0.056, "dopants": {"Dy": {"effective_coordination_number": 4.48, "oxygen_bond_angstrom": 2.235, "share_of_its_oxygens_on_Si": 0.33, "share_of_its_oxygens_on_Hf": 0.67}, "La": {"effective_coordination_number": 5.8, "oxygen_bond_angstrom": 2.436, "share_of_its_oxygens_on_Si": 0.55, "share_of_its_oxygens_on_Hf": 0.64}}, "Si_O_Si_bridges": 45, "oxygens_on_one_Si": 6, "O_O_bonds": 0}, "structure_from_the_learned_potentials": {"cell_angstrom": [10.5, 10.5, 28.0], "elements": "Si Si Si O O Si O Si O O O O O Si O Si O Si O O O Si O O Si O O O O O Si Si Si O Si Si O Si O O O O Si O Si O O O O O Si Si O O O Si Si O O O Si O O Si O O O O O O O O O O Hf O Hf Hf Hf O O Hf O O O O O O Hf Hf O Hf Hf O O Hf Hf O O Hf Hf Hf O O O Hf O Hf O Hf Hf O O O O O Hf O O Hf O O O O O O O O O O Hf O O O O O Hf O O Hf O O O Hf O O Dy O La O O O La Dy", "tags": "0111111110000101010111011111001000110011111001111100000000010000100101112111222211211221122121221212212121112212111211221111212112112221212222211111111111", "positions_angstrom": [[6.223, 4.49, 6.493], [6.181, 4.264, 9.617], [8.55, 2.521, 10.447], [3.858, 2.373, 12.418], [9.161, 7.187, 12.845], [1.618, 5.416, 10.446], [0.879, 5.12, 9.067], [0.197, 7.139, 12.274], [0.621, 5.668, 11.718], [4.187, 0.811, 5.842], [7.568, 8.087, 5.944], [6.368, 3.982, 8.02], [7.666, 4.291, 5.745], [6.548, 5.681, 14.561], [9.73, 7.758, 7.425], [4.669, 1.053, 11.971], [4.166, 2.169, 8.036], [7.454, 0.336, 12.066], [9.373, 4.705, 7.679], [8.56, 1.526, 11.778], [4.146, 10.149, 12.578], [3.873, 8.693, 11.789], [4.89, 8.663, 6.297], [3.648, 7.836, 13.109], [7.681, 7.793, 12.484], [4.97, 8.183, 10.708], [5.906, 5.83, 9.843], [6.969, 10.304, 10.632], [3.679, 10.112, 8.136], [10.27, 10.38, 7.152], [7.494, 0.159, 9.146], [9.988, 9.17, 8.166], [6.169, 7.696, 6.753], [6.127, 0.39, 8.318], [6.17, 7.404, 9.925], [3.881, 3.814, 11.553], [9.416, 6.224, 5.395], [9.2, 7.764, 5.89], [9.935, 3.269, 10.104], [2.485, 4.105, 10.766], [7.91, 5.864, 15.483], [0.188, 8.165, 11.02], [1.533, 8.332, 10.118], [8.571, 9.499, 8.843], [10.389, 3.931, 8.692], [7.458, 7.615, 10.896], [8.277, 1.566, 9.167], [7.453, 3.7, 10.461], [2.288, 6.872, 10.09], [7.782, 9.438, 12.872], [9.216, 4.729, 6.049], [3.746, 9.859, 6.516], [6.428, 7.874, 8.376], [5.076, 3.48, 5.887], [2.205, 9.547, 5.975], [0.645, 10.102, 5.819], [0.906, 2.618, 6.15], [0.977, 9.071, 8.786], [0.717, 1.18, 5.347], [4.945, 3.541, 10.356], [3.995, 2.358, 6.416], [5.842, 6.102, 6.454], [2.51, 2.918, 6.024], [4.596, 0.791, 8.798], [4.509, 0.879, 10.381], [0.59, 2.769, 7.77], [10.373, 3.712, 5.473], [2.596, 9.222, 10.916], [10.183, 8.895, 5.124], [6.696, 6.93, 13.406], [6.166, 1.164, 12.669], [4.079, 4.988, 12.569], [9.764, 4.783, 21.054], [0.862, 5.568, 15.442], [8.008, 5.024, 17.493], [6.358, 9.045, 17.21], [1.015, 0.648, 21.347], [6.264, 8.557, 22.444], [2.76, 3.31, 22.446], [6.264, 10.03, 21.054], [7.974, 3.487, 18.977], [9.782, 2.398, 18.699], [6.263, 2.058, 20.861], [0.929, 0.962, 19.231], [4.469, 8.733, 18.962], [4.512, 2.013, 22.819], [1.014, 2.018, 22.819], [4.606, 0.905, 19.138], [6.259, 2.401, 18.705], [9.764, 3.312, 22.446], [2.765, 10.033, 21.06], [9.747, 7.665, 18.838], [6.261, 3.309, 22.446], [9.493, 8.96, 17.119], [1.014, 7.266, 22.82], [9.767, 8.561, 22.448], [4.603, 10.172, 17.334], [2.764, 2.061, 20.861], [8.006, 8.791, 19.152], [4.514, 0.646, 21.346], [4.511, 5.895, 21.339], [7.961, 10.216, 17.681], [6.267, 7.307, 20.857], [6.302, 6.207, 17.54], [8.01, 2.014, 22.817], [0.822, 10.242, 17.294], [4.394, 3.405, 18.615], [2.788, 2.091, 18.786], [8.015, 7.264, 22.813], [1.013, 5.9, 21.343], [6.227, 7.674, 18.823], [1.01, 4.46, 22.872], [6.385, 3.72, 16.985], [9.669, 0.995, 17.242], [2.805, 5.952, 17.211], [4.512, 4.455, 22.867], [0.858, 5.07, 17.367], [1.002, 6.2, 19.167], [9.77, 2.063, 20.862], [2.764, 8.559, 22.446], [4.454, 6.175, 19.197], [1.288, 3.376, 18.452], [3.334, 8.616, 16.707], [7.99, 0.985, 19.233], [8.012, 4.456, 22.868], [3.86, 3.743, 15.825], [9.766, 10.033, 21.059], [8.127, 6.218, 19.235], [9.73, 6.365, 17.323], [6.263, 4.78, 21.054], [2.874, 7.492, 18.611], [6.386, 1.113, 17.125], [4.515, 7.262, 22.812], [2.762, 7.31, 20.859], [9.774, 7.312, 20.86], [2.66, 0.73, 17.327], [8.012, 5.895, 21.341], [1.112, 8.682, 18.568], [2.761, 4.783, 21.057], [8.014, 0.645, 21.346], [4.516, 9.703, 22.871], [8.012, 9.705, 22.872], [1.016, 9.709, 22.876], [4.661, 5.005, 17.264], [6.454, 4.14, 14.088], [1.001, 9.655, 15.43], [5.48, 2.528, 15.19], [9.694, 3.826, 17.207], [9.924, 7.431, 15.247], [5.138, 6.04, 15.336], [4.482, 0.346, 15.385], [1.088, 7.529, 13.528], [3.002, 5.759, 14.373], [3.015, 9.415, 14.676]]}, "structure_after_r2SCAN": {"cell_angstrom": [10.5, 10.5, 28.0], "elements": "Si Si Si O O Si O Si O O O O O Si O Si O Si O O O Si O O Si O O O O O Si Si Si O Si Si O Si O O O O Si O Si O O O O O Si Si O O O Si Si O O O Si O O Si O O O O O O O O O O Hf O Hf Hf Hf O O Hf O O O O O O Hf Hf O Hf Hf O O Hf Hf O O Hf Hf Hf O O O Hf O Hf O Hf Hf O O O O O Hf O O Hf O O O O O O O O O O Hf O O O O O Hf O O Hf O O O Hf O O Dy O La O O O La Dy", "tags": "0111111110000101010111011111001000110011111001111100000000010000100101112111222211211221122121221212212121112212111211221111212112112221212222211111111111", "positions_angstrom": [[6.223, 4.49, 6.493], [6.186, 4.308, 9.617], [8.563, 2.541, 10.404], [3.841, 2.458, 12.384], [9.186, 7.318, 12.88], [1.596, 5.491, 10.464], [0.833, 5.154, 9.103], [0.217, 7.277, 12.306], [0.668, 5.796, 11.783], [4.187, 0.811, 5.842], [7.568, 8.087, 5.944], [6.368, 3.982, 8.02], [7.666, 4.291, 5.745], [6.626, 6.102, 14.66], [9.73, 7.758, 7.425], [4.712, 1.184, 11.949], [4.166, 2.169, 8.036], [7.489, 0.449, 12.034], [9.373, 4.705, 7.679], [8.637, 1.574, 11.734], [4.219, 10.284, 12.586], [3.921, 8.81, 11.837], [4.89, 8.663, 6.297], [3.702, 8.034, 13.208], [7.74, 7.954, 12.467], [5.002, 8.236, 10.751], [5.985, 5.876, 9.879], [6.995, 10.371, 10.623], [3.679, 10.112, 8.136], [10.27, 10.38, 7.152], [7.507, 0.181, 9.126], [9.988, 9.17, 8.166], [6.169, 7.696, 6.753], [6.127, 0.39, 8.318], [6.202, 7.458, 9.95], [3.862, 3.912, 11.57], [9.416, 6.224, 5.395], [9.2, 7.764, 5.89], [9.951, 3.277, 10.099], [2.469, 4.187, 10.781], [7.988, 6.399, 15.552], [0.208, 8.245, 11.01], [1.568, 8.39, 10.128], [8.571, 9.499, 8.843], [10.389, 3.931, 8.692], [7.512, 7.722, 10.886], [8.295, 1.588, 9.119], [7.448, 3.698, 10.437], [2.295, 6.921, 10.069], [7.862, 9.588, 12.864], [9.216, 4.729, 6.049], [3.746, 9.859, 6.516], [6.428, 7.874, 8.376], [5.076, 3.48, 5.887], [2.205, 9.547, 5.975], [0.645, 10.102, 5.819], [0.906, 2.618, 6.15], [0.977, 9.071, 8.786], [0.717, 1.18, 5.347], [4.923, 3.646, 10.362], [3.995, 2.358, 6.416], [5.842, 6.102, 6.454], [2.51, 2.918, 6.024], [4.596, 0.791, 8.798], [4.523, 0.944, 10.369], [0.59, 2.769, 7.77], [10.373, 3.712, 5.473], [2.639, 9.274, 10.93], [10.183, 8.895, 5.124], [6.688, 7.203, 13.394], [6.221, 1.324, 12.576], [4.047, 5.055, 12.627], [9.892, 5.56, 21.155], [0.977, 6.166, 15.581], [8.115, 5.706, 17.604], [6.484, 9.735, 17.32], [1.143, 1.426, 21.448], [6.392, 9.334, 22.545], [2.888, 4.087, 22.548], [6.392, 10.808, 21.156], [8.087, 4.207, 19.088], [9.91, 3.086, 18.796], [6.391, 2.835, 20.963], [1.056, 1.683, 19.317], [4.605, 9.463, 19.098], [4.64, 2.791, 22.92], [1.142, 2.796, 22.92], [4.721, 1.633, 19.244], [6.376, 3.112, 18.826], [9.891, 4.089, 22.548], [2.893, 10.81, 21.162], [9.874, 8.385, 18.912], [6.388, 4.086, 22.547], [9.611, 9.651, 17.156], [1.142, 8.044, 22.921], [9.895, 9.338, 22.549], [4.714, 10.841, 17.468], [2.892, 2.838, 20.962], [8.152, 9.529, 19.242], [4.641, 1.424, 21.447], [4.639, 6.672, 21.441], [8.092, 10.911, 17.771], [6.395, 8.084, 20.958], [6.417, 6.906, 17.618], [8.137, 2.791, 22.919], [0.961, 10.915, 17.318], [4.518, 4.127, 18.776], [2.908, 2.8, 18.881], [8.142, 8.041, 22.914], [1.141, 6.677, 21.445], [6.361, 8.373, 18.915], [1.138, 5.238, 22.974], [6.477, 4.392, 17.115], [9.813, 1.684, 17.318], [2.914, 6.619, 17.351], [4.64, 5.232, 22.969], [0.975, 5.77, 17.521], [1.106, 6.953, 19.273], [9.898, 2.84, 20.964], [2.892, 9.336, 22.547], [4.6, 6.915, 19.292], [1.411, 4.095, 18.594], [3.5, 9.226, 16.876], [8.121, 1.714, 19.31], [8.14, 5.233, 22.97], [3.896, 4.289, 16.046], [9.894, 10.81, 21.161], [8.242, 6.964, 19.322], [9.835, 7.06, 17.398], [6.391, 5.558, 21.155], [3.006, 8.206, 18.722], [6.455, 1.793, 17.229], [4.643, 8.039, 22.914], [2.89, 8.087, 20.961], [9.902, 8.09, 20.962], [2.793, 1.412, 17.422], [8.14, 6.672, 21.443], [1.237, 9.407, 18.63], [2.888, 5.56, 21.159], [8.141, 1.422, 21.448], [4.644, 10.481, 22.972], [8.14, 10.482, 22.973], [1.144, 10.486, 22.978], [4.763, 5.691, 17.397], [6.548, 4.55, 14.245], [1.231, 10.168, 15.502], [5.532, 3.069, 15.424], [9.816, 4.519, 17.338], [10.031, 8.005, 15.272], [5.217, 6.507, 15.419], [4.589, 0.864, 15.454], [1.098, 7.806, 13.51], [3.058, 6.024, 14.419], [3.245, 9.802, 14.794]]}, "notes_on_the_results": {"known_limit": "Where our DFT code holds a lanthanide's 4f shell in the core, it uses pslibrary's PAW files with an added f projector. That projector was set by agreement with VASP, so a repeat in VASP isn't wholly independent. "}, "run_times": ["melt and quench of 2 cells with the learned potential PET-MAD, 64 runs (154 atoms): 1,974 to 5,751 s each on 4 vCPUs (AMD EPYC, Intel Xeon).", "r²SCAN relaxation in our DFT code, 128 runs (154 atoms): 101 to 719 s each on 16 vCPUs (AMD EPYC, Intel Xeon).", "HSE06 single point in our DFT code, 4 runs (154 atoms): 476 to 935 s each on 16 vCPUs (AMD EPYC, Intel Xeon)."]}